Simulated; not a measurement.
{"formula": "CaNi4Si4", "space_group": "I4/m", "property": "optical response and colour of a metal", "method": {"name": "r²SCAN", "program": "dft", "known_error": "In our tests on 21 metals, its reflectance near 633 nm missed the measured one by 4 percentage points in the median, but by 19 to 28 in copper, TiN and AuAl₂, and in an earlier test by 38 in VN."}, "notes": ["The spectrum is that of independent particles, without local fields or spin–orbit coupling. The free electrons' damping isn't calculated, but taken as 0.1 eV. The transitions between bands are smeared by 0.1 eV, and their lifetimes, which would smooth peaks and dips, are left out.", "A reflectance is a flat surface's at normal incidence, and the colour is that of its mirror reflection in daylight. They and ε are means over polarisations. The film is free-standing and has that mean ε, and the sunlight is AM1.5G. The sphere is far smaller than the wavelength, and a value for a range is a mean over photon energy.", "The lowest plasmon is taken as the first energy at which ε₁ rises through zero with an ε₂ under 2, or under 5 if that zero is sharp. The strongest peak of energy loss can lie far higher."], "values": {"unscreened_plasma_energy_of_free_electrons_eV": 2.87, "least_unscreened_plasma_energy_over_polarisations_eV": 2.61, "polarisation_of_plasmon_and_onset": "along c", "lowest_plasmon_eV": 0.77, "interband_onset_eV": null, "width_of_clear_window_above_plasmon_eV": 0.0, "reflectance_percent": {"450 nm": 51, "550 nm": 55, "633 nm": 50, "650 nm": 50}, "permittivity_at_633_nm": {"ε1": 15, "ε2": 22}, "interband_ε2": {"0.5 eV": 7.6, "0.75 eV": 6.1, "1 eV": 7.5, "1.25 eV": 9.6, "1.5 eV": 14, "2 eV": 22, "3 eV": 14, "5 eV": 10}, "colour_CIELAB": {"L*": 78, "a*": -4, "b*": 3, "C*": 5}, "sunlight_absorbed_by_an_opaque_piece_percent": 52, "daylight_through_a_10_nm_film_percent": 17, "width_of_hyperbolic_range_eV": 0.0, "absorption_of_a_small_sphere_in_water_um2_per_um3": {"400 to 700 nm": 12, "700 to 1350 nm": 2.8}, "mean_interband_ε2_from_800_to_2500_nm": 8.7}, "structure": {"cell": {"a": 7.813, "c": 4.274}, "sites": [["Ca", "2a", 0, 0, 0], ["Ni", "8h", 0.1884, 0.3271, 0], ["Si", "8h", 0.1151, 0.6131, 0]], "relaxed_in": "r²SCAN", "starting_structure": "a calculated one from the Alexandria database"}, "ground_state": {"method": "r²SCAN", "program": "dft", "energy_above_hull_meV_per_atom": 44, "magnetic_order": "none"}, "notes_on_the_results": {"notes": ["The free electrons' plasma energy is 2.87 eV (2.6 across c and 3.3 along c). The plasmon is given for light polarised along c, where the crystal conducts best. With the transitions between bands, the lowest plasmon lies at 0.77 eV, where that polarisation's ε₁ rises through zero and ε₂, with the free electrons' part, is 3.8. With such a loss a zero counts only if its width is under a fifth of its energy, and this one's width is 0.10 eV, which depends on the assumed damping. By axis, the lowest plasmons are: none under 8 eV (a zero at 0.56 eV is too damped) across c and 0.77 eV along c.", "Up to 8 eV, the mean ε₂ of the transitions between bands has a local peak of 27 at 2.2 eV. For light polarised along c, the ε₂ of the transitions between bands is already over 1 at 0.3 eV, the lowest energy that is looked at, so no onset is given. It is over 1 at the plasmon, so no clear window, in which it would stay under 1, opens there.", "At 633 nm, depending on the polarisation, it reflects 49% across c and 53% along c, a contrast of 4 points.", "Between 0.5 and 5 eV, a small sphere of it in water absorbs with its most prominent peak at 0.73 eV, where its cross-section for each volume is 8.7 μm² per μm³ and ε is −3.4 + 4.2i for the polarisation that absorbs most. By 5 eV that cross-section has risen further, to 43. The sphere's plasmon needs ε₁ near −3.5 and a small ε₂.", "From 4.85 eV to 6.63 eV, ε₁ is negative for one polarisation and positive for another, and that is the widest of several such stretches. But to count as hyperbolic it has to be larger in size than ε₂ in both, and no such range is 0.05 eV wide. Within that stretch it comes nearest at 5.11 eV, where ε is 1.9 + 8.5i across c and −2.7 + 13i along c."]}, "run_times": {"this_property": ["r²SCAN single point with independent-particle optics (9 atoms, 500 k-points, 250-point k-mesh for the optics, 116 bands, k·p interpolation between the k-points): 73 s on 4 vCPUs (AMD EPYC)."]}}